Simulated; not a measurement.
{"formula": "Na2LiPdF6", "space_group": "P2_1/c", "property": "effective masses", "method": {"name": "r²SCAN without spin–orbit coupling or phonons, as the bare bands' conductivity masses, averaged over each edge's carriers at 300 K", "program": "The DFT code and BoltzTraP2 26.3.1"}, "notes": ["A carrier's mass is the harmonic mean over directions.", "The distance to the next band is the least at one k-point, among the states within 0.1 eV of the edge.", "A density-of-states mass is that of one band with both spins which would hold as many carriers.", "The moments are held in their order, which a real crystal may have lost at 300 K. Another order, even of nearly the same energy, can halve or double a heavy mass.", "Values are capped at 50 mₑ. A heavier mass is only rough, and the interpolation's noise can make it far too light.", "The remaining notes are on the crystal's structure and ground state.", "r²SCAN can choose the wrong magnetic order, or give one to a crystal that really has none."], "caution": "Some of these results are doubtful; see the notes after them.", "structure": {"cell": {"a": 5.436, "b": 5.555, "c": 9.186, "beta": 123.54}, "sites": [["Na", "4e", 0.2145, 0.0612, 0.7388], ["Li", "2a", 0, 0, 0], ["Pd", "2d", 0.5, 0, 0.5], ["F", "4e", 0.1243, 0.2159, 0.4419], ["F", "4e", 0.253, 0.7103, 0.4395], ["F", "4e", 0.3696, 0.0446, 0.2554]], "relaxed_in": "r²SCAN", "starting_structure": "a calculated one from the Alexandria database"}, "values": {"electron_mass_mₑ": 26, "electron_masses_by_direction_mₑ": {"at 9° from c": 16, "along b": 31, "at 9° from the normal to the bc plane": "over 50"}, "electron_density_of_states_mass_mₑ": 17, "effective_density_of_conduction_states_at_300_K_per_cm3": 1.8e+21, "conduction_bottom_at": "Γ", "distance_to_the_next_conduction_band_of_its_spin_eV": 0.0, "distance_to_the_conduction_bottom_of_the_other_spin_eV": 0.47, "hole_mass_mₑ": 9.2, "hole_masses_by_direction_mₑ": {"along b": 5.3, "along a": 8.4, "normal to the ab plane": "over 50"}, "hole_density_of_states_mass_mₑ": 5.3, "effective_density_of_valence_states_at_300_K_per_cm3": 3.1e+20, "valence_top_at": "Γ", "distance_to_the_next_valence_band_of_its_spin_eV": 0.0, "distance_to_the_valence_top_of_the_other_spin_eV": 1.1}, "ground_state": {"method": "r²SCAN", "program": "dft", "energy_above_hull_meV_per_atom": 18, "magnetic_order": "ferromagnetic", "kind_of_order_is_decided_in_this_method": false}, "notes_on_the_results": {"notes": ["Electrons, whose edge lies at Γ: 15.9 mₑ at 9° from c, 30.6 along b and 56 at 9° from the normal to the bc plane, with a harmonic mean of 26.4. Their density-of-states mass, that of one band with both spins which would hold as many carriers as all their valleys do, is 17.0 mₑ. At the edge's own wavevector, the next band of its spin lies 0.17 eV higher. Among the states within 0.1 eV of the edge, that vertical distance falls to zero. The other spin's edge lies about 0.47 eV higher.", "Holes, whose edge lies at Γ: 5.29 mₑ along b, 8.36 along a and 57 normal to the ab plane, with a harmonic mean of 9.20. Their density-of-states mass, that of one band with both spins which would hold as many carriers as all their valleys do, is 5.31 mₑ. At the edge's own wavevector, the next band of its spin lies 0.05 eV lower. Among the states within 0.1 eV of the edge, that vertical distance falls to zero. The other spin's edge lies about 1.10 eV lower.", "The gap of these bands, 1.04 eV, is well under HSE06's, 2.80, so their edges may be other states than the real ones, or have other shapes.", "The remaining notes are on the crystal's structure and ground state.", "The magnetic order is undecided, since the lowest states are too close to rank with confidence.", "The gap depends on the order: in r²SCAN and on the same k-points, another state, with opposed spins and no net moment, has a gap that is 0.10 eV wider.", "Without a U, the gap in r²SCAN of a compound with moments on an open d shell can be several times too narrow."], "on_the_method": {"known_error": "We have no test on magnets or on bands as narrow as its electrons' and holes', whose masses depend strongly on the functional, and whose real carriers often hop as small polarons."}}, "run_times": {"this_property": ["r²SCAN single point with band energies, 6 runs (20 atoms, 168 k-points, spin-polarised): from 21 s (bands at 1 k-point) to 89 s (bands at 320 k-points) on 16 vCPUs, summing to 3.9 min.", "BoltzTraP2, band interpolation and Boltzmann transport (20 atoms, 6 bands, 362 irreducible k-points): 5 s on 4 vCPUs (AMD EPYC).", "Together these used 62 vCPU-minutes."]}}